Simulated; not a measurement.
{"formula": "Ra2VBr6", "space_group": "P2_1/c", "property": "band gap", "method": {"name": "HSE06, without phonons or spin–orbit coupling, but for the values that name the coupling", "program": "dft", "known_error": "In our tests on 44 magnetic insulators of 3d metals, HSE06 missed the measured gap, mostly an edge of absorption, by 0.7 eV on average, and was usually too wide."}, "notes": ["Excitations within a partly filled d shell can absorb light far below this gap.", "That is with the moments along c, and is only an estimate, since a magnet's band edges may be other states in the two methods.", "Coordinates of k are in the reciprocal axes of the conventional cell.", "The remaining notes are on the crystal's structure and ground state.", "Nearly all the compounds of Ra from which the hull is built are copies of like elements' compounds, so a missing competing phase is likelier than usual.", "r²SCAN+U+rVV10 can choose the wrong magnetic order, or give one to a crystal that really has none."], "caution": "The crystal's structure or ground state is in some doubt; see the notes after the results.", "values": {"band_gap_eV": 4.15, "gap_type": "indirect", "valence_top_at": "zone-boundary point k = (0.5, 0.5, 0)", "conduction_bottom_at": "Γ", "least_direct_gap_eV": 4.2, "least_direct_gap_at": "Γ", "band_gap_with_spin_orbit_eV": 4.14, "sizes_of_the_largest_moments_within_atomic_spheres_μB": {"V": 2.58}}, "structure": {"cell": {"a": 7.05, "b": 8.118, "c": 12.434, "beta": 123.53}, "sites": [["Ra", "4e", 0.2827, 0.0924, 0.7446], ["V", "2a", 0, 0, 0], ["Br", "4e", 0.1787, 0.008, 0.2507], ["Br", "4e", 0.2139, 0.712, 0.0378], ["Br", "4e", 0.3489, 0.1763, 0.0375]], "relaxed_in": "r²SCAN+U+rVV10 (U = 1 eV on V)", "starting_structure": "a guess, made by putting other elements into another crystal's structure, with its cell estimated from like compounds, by learned potentials and a fit to DFT's volumes"}, "ground_state": {"method": "r²SCAN+U+rVV10", "program": "dft", "energy_above_hull_meV_per_atom": 7, "band_gap_eV": 3.27, "band_gap_with_spin_orbit_eV": 3.27, "magnetic_order": "antiferromagnetic", "kind_of_order_is_decided_in_this_method": false}, "notes_on_the_results": {"notes": ["The gap with spin–orbit coupling is HSE06's, less the 0.01 eV that the coupling takes from the gap in r²SCAN+U+rVV10 on this structure.", "The remaining notes are on the crystal's structure and ground state.", "The magnetic order is undecided, since the lowest states are too close to rank with confidence. The spins lie 7.1 Å or more apart and hardly couple, so they would be paramagnetic at all but the lowest temperatures.", "The gap depends on the order: in r²SCAN+U+rVV10 and on the same k-points, another state, with a net moment of 3.0 μB per formula unit, has a gap that is 0.13 eV narrower."]}, "run_times": {"this_property": ["HSE06 single point with band energies (18 atoms, 8 k-points, bands at 4 k-points, spin-polarised): 65 s on 32 vCPUs (Intel Xeon)."]}}